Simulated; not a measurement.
{"material": "amorphous SiO₂/largely crystalline HfO₂ with an oxide layer of 75% Ho and 25% Ce", "family": "dipole layers between amorphous silica and largely crystalline hafnia", "design": {"dopant": "Ho", "codopant": "Ce", "share": 25}, "added_cations_1e14_per_cm2": {"Ce": 1.81, "Ho": 5.44}, "method": "Learned potentials made this structure. NEP89 quenched the two films, and PET-MAD relaxed them, and then, with every mass set to 25 u, melted the middle of the stack at 5000 K, held it at 3200 K for 4.5 ps, cooled it to 1400 K in 9 ps and then to 100 K, and relaxed it. r²SCAN in our DFT code at 500 eV (PAW, Γ point, dipole correction) then relaxed it for up to 12 steps, towards 0.12 eV/Å. Atoms tagged 0 stayed where the potentials put them, and those tagged 2 moved as one body. The undoped stacks' and crystalline oxides' values were calculated beforehand in our DFT code, with the same PAW files. A threshold shift is the vacuum step of a blank, which is the same stack with a layer of HfO₂, less this stack's. The learned potential is poor for open 4f shells, so it melted Y in place of Ho, and only the DFT relaxation tells the two apart. There Ho is trivalent, with its 4f electrons held in the core, so their levels are left out of the gap.", "check_against_measurements": "This method missed its check: for six elements, differences between mean shifts were 0.32 V off, where 0.25 was allowed and predicting no change gives 0.44. That supports a large change's direction, and not its size. The other quantities are unchecked. No measured shift was compared for Ce. No measured shift was compared for Ho.", "limits": "There is no silicon channel, gate metal or fixed charge, and the layer was put at the interface by hand. The potentials have no explicit long-range electrostatics. PET-MAD's energies favour large dipoles more than r²SCAN's do, so it probably exaggerates differences between layers. The slab's free faces can set its gap. The melt's height is fixed by an assumed volume for each oxide, which the added thickness mostly repeats.", "note": "This is one small glass. Its step scatters from glass to glass by 0.6 to 1.2 V, depending on the layer, so only the mean of many is a prediction. A state's shares are as our DFT code divides it among the atoms, and another division would give other shares.", "caution": "Some of these results are doubtful; see the notes after them.", "zero_of_the_shifts": "The blank only adds HfO₂ to HfO₂, which should shift nothing, yet its vacuum step lies 0.26 ± 0.05 V from that of the stack with no layer, for an unknown cause. So the zero of these shifts is unsure by about that much, and those from the blank were mostly more negative than the measured ones.", "threshold_shift_of_all_cells_V": {"mean": -0.411, "standard_error": 0.067, "cells": 126, "mean_from_the_stack_with_no_layer": -0.133}, "r2SCAN": {"vacuum_step_hafnia_less_silica_eV": -1.147, "slab_gap_eV": 1.987, "highest_filled_state_shares": {"Si": 0.0, "O": 0.94, "Hf": 0.03, "Ce": 0.02, "Ho": 0.01}, "lowest_empty_state_shares": {"Si": 0.0, "O": 0.04, "Hf": 0.0, "Ce": 0.95, "Ho": 0.0}, "threshold_shift_V": -0.12, "largest_force_left_eV_per_angstrom": 0.089, "dopants": {"Ce": {"effective_coordination_number": 5.07, "oxygen_bond_angstrom": 2.241, "share_of_its_oxygens_on_Si": 0.55, "share_of_its_oxygens_on_Hf": 0.45}, "Ho": {"effective_coordination_number": 5.25, "oxygen_bond_angstrom": 2.252, "share_of_its_oxygens_on_Si": 0.33, "share_of_its_oxygens_on_Hf": 0.67}}, "Si_O_Si_bridges": 42, "oxygens_on_one_Si": 12, "O_O_bonds": 0}, "structure_from_the_learned_potentials": {"cell_angstrom": [10.5, 10.5, 29.0], "elements": "Si O Si O O O O O O Si O O Si O O O Si O O O Si O O O Si O O O O O Si O Si Si Si Si Si Si O O O O O Si Si O O O Si O O Si O Si Si O O Si O Si O O O O Si O O O O O Si O O O O Hf O O O O Hf O O Hf O Hf Hf O O O O O Hf O Hf O Hf O Hf Hf Hf O Hf O Hf O Hf O Hf O O Hf O O Hf O Hf O O O O O O Hf Hf Hf Hf O O O O Hf O O O O O O O O O Hf O O Ce O O O O O O Ho Ce Ho Ho O O O O Ho O Ho O Ho O", "tags": "110101100111101110000000111110101111000111001001001010011001101110010001122221121222121211112112111212122211222112112211121112211222222211112212111111111111111111111", "positions_angstrom": [[8.304, 2.598, 11.41], [4.694, 4.758, 11.868], [9.562, 9.841, 6.355], [10.368, 7.924, 11.642], [8.583, 8.67, 5.747], [6.246, 9.316, 16.224], [8.102, 0.472, 15.191], [3.155, 3.699, 7.91], [9.185, 4.072, 5.65], [0.927, 3.814, 13.894], [4.315, 8.686, 9.788], [7.584, 8.71, 14.047], [8.16, 8.171, 9.428], [2.905, 9.26, 7.642], [1.96, 5.084, 13.996], [5.647, 3.311, 9.8], [3.05, 8.07, 8.985], [1.441, 1.63, 7.345], [7.373, 2.01, 5.829], [2.531, 6.176, 7.36], [7.741, 3.559, 6.281], [5.068, 5.57, 7.639], [2.299, 7.861, 5.419], [6.284, 1.317, 8.101], [6.884, 9.955, 14.842], [1.376, 3.197, 9.685], [9.516, 9.142, 9.541], [7.122, 3.636, 11.901], [8.727, 1.842, 12.752], [8.574, 0.166, 7.372], [5.465, 8.697, 10.959], [7.752, 3.458, 7.936], [2.025, 9.762, 12.588], [6.844, 2.537, 8.993], [5.539, 3.495, 11.454], [4.792, 0.64, 12.733], [7.122, 0.737, 6.844], [2.515, 6.272, 5.742], [0.587, 4.054, 7.365], [3.193, 0.384, 13.003], [1.344, 2.546, 14.83], [3.434, 6.379, 9.44], [2.121, 0.061, 5.441], [1.067, 1.28, 5.776], [9.634, 6.487, 11.301], [4.037, 5.784, 5.265], [10.129, 0.573, 5.442], [1.029, 3.332, 12.328], [3.575, 5.255, 8.194], [0.416, 9.106, 6.866], [7.58, 6.412, 15.909], [7.108, 8.424, 6.446], [0.398, 5.479, 10.959], [5.492, 5.781, 6.079], [1.964, 9.177, 6.316], [6.991, 8.69, 10.405], [5.305, 10.172, 11.582], [1.657, 3.068, 8.082], [7.347, 8.009, 8.005], [0.495, 3.846, 10.897], [8.733, 6.728, 9.94], [6.373, 9.893, 6.286], [9.922, 4.315, 14.394], [1.535, 8.166, 9.546], [0.392, 8.9, 10.429], [0.985, 2.749, 5.067], [1.237, 5.369, 5.194], [7.692, 1.775, 10.156], [6.233, 7.219, 5.813], [6.572, 4.59, 5.753], [0.334, 4.105, 5.764], [8.7, 6.184, 12.551], [5.705, 0.338, 14.074], [2.3, 8.246, 22.112], [0.537, 3.312, 23.927], [4.049, 7.132, 22.399], [5.794, 5.726, 21.913], [0.562, 7.06, 20.257], [7.569, 1.6, 20.244], [7.553, 0.505, 23.864], [6.05, 0.142, 19.833], [4.045, 3.316, 23.926], [0.543, 0.503, 23.87], [4.043, 1.881, 22.401], [5.921, 1.176, 18.151], [0.549, 7.129, 22.406], [9.408, 5.865, 19.781], [7.541, 3.315, 23.923], [8.819, 4.107, 19.047], [8.588, 3.582, 16.538], [9.341, 6.895, 18.017], [2.608, 8.283, 12.571], [9.291, 4.465, 23.5], [0.494, 9.841, 19.61], [5.532, 5.525, 19.786], [2.287, 0.469, 21.915], [9.334, 0.411, 19.804], [6.035, 3.667, 19.23], [7.518, 2.746, 18.18], [2.291, 4.464, 23.5], [2.169, 0.698, 19.701], [5.793, 2.997, 22.105], [9.484, 5.525, 16.117], [4.041, 5.756, 23.867], [0.539, 1.879, 22.398], [4.055, 8.564, 23.927], [5.711, 5.143, 16.092], [6.094, 3.214, 16.73], [5.794, 4.466, 23.494], [7.548, 8.565, 23.925], [5.799, 8.249, 22.104], [4.494, 10.039, 17.134], [0.691, 4.577, 19.789], [9.292, 5.725, 21.92], [2.317, 5.848, 19.765], [5.779, 6.201, 17.905], [9.302, 9.717, 23.496], [9.302, 8.247, 22.112], [0.614, 4.602, 17.012], [0.462, 1.822, 20.284], [1.166, 10.113, 11.201], [0.554, 8.562, 23.933], [7.458, 6.621, 20.121], [4.328, 2.866, 18.053], [0.261, 3.187, 18.444], [7.544, 1.881, 22.394], [5.802, 9.714, 23.496], [2.722, 9.91, 18.292], [3.697, 4.416, 19.419], [5.796, 0.472, 21.913], [7.54, 5.757, 23.872], [7.549, 7.132, 22.4], [4.045, 0.505, 23.869], [2.29, 2.993, 22.115], [9.297, 0.472, 21.909], [2.285, 5.721, 21.917], [3.211, 9.435, 15.751], [3.863, 4.37, 16.746], [4.048, 6.844, 20.336], [2.266, 6.795, 18.002], [0.543, 5.754, 23.877], [2.3, 9.714, 23.501], [7.862, 9.603, 19.368], [9.291, 2.999, 22.107], [7.932, 2.737, 14.593], [5.353, 9.101, 18.78], [4.102, 1.353, 20.111], [2.091, 2.242, 18.314], [9.341, 1.626, 18.2], [4.561, 6.223, 14.784], [3.861, 1.373, 16.625], [7.181, 7.889, 17.942], [1.936, 0.627, 15.62], [3.492, 6.321, 12.726], [0.841, 8.422, 18.001], [0.263, 9.843, 16.41], [5.0, 2.159, 12.238], [6.717, 4.469, 14.42], [9.476, 3.411, 10.688], [6.87, 6.605, 13.5], [0.172, 7.058, 15.567], [2.395, 5.792, 16.053], [5.365, 7.528, 12.08], [9.841, 8.942, 14.667], [0.949, 10.019, 13.789]]}, "structure_after_r2SCAN": {"cell_angstrom": [10.5, 10.5, 29.0], "elements": "Si O Si O O O O O O Si O O Si O O O Si O O O Si O O O Si O O O O O Si O Si Si Si Si Si Si O O O O O Si Si O O O Si O O Si O Si Si O O Si O Si O O O O Si O O O O O Si O O O O Hf O O O O Hf O O Hf O Hf Hf O O O O O Hf O Hf O Hf O Hf Hf Hf O Hf O Hf O Hf O Hf O O Hf O O Hf O Hf O O O O O O Hf Hf Hf Hf O O O O Hf O O O O O O O O O Hf O O Ce O O O O O O Ho Ce Ho Ho O O O O Ho O Ho O Ho O", "tags": "110101100111101110000000111110101111000111001001001010011001101110010001122221121222121211112112111212122211222112112211121112211222222211112212111111111111111111111", "positions_angstrom": [[8.303, 2.678, 11.305], [4.658, 4.898, 11.695], [9.562, 9.841, 6.355], [10.406, 8.092, 11.581], [8.583, 8.67, 5.747], [6.17, 9.466, 15.98], [7.665, 1.077, 15.237], [3.155, 3.699, 7.91], [9.185, 4.072, 5.65], [0.833, 3.912, 13.74], [4.342, 8.687, 9.675], [7.74, 9.16, 13.933], [8.145, 8.207, 9.417], [2.905, 9.26, 7.642], [1.89, 5.167, 13.737], [5.632, 3.369, 9.721], [3.049, 8.053, 8.942], [1.441, 1.63, 7.345], [7.373, 2.01, 5.829], [2.531, 6.176, 7.36], [7.741, 3.559, 6.281], [5.068, 5.57, 7.639], [2.299, 7.861, 5.419], [6.284, 1.317, 8.101], [6.849, 10.279, 14.725], [1.371, 3.285, 9.667], [9.523, 9.13, 9.418], [7.143, 3.766, 11.781], [8.7, 1.949, 12.659], [8.574, 0.166, 7.372], [5.455, 8.845, 10.853], [7.752, 3.458, 7.936], [2.032, 9.929, 12.319], [6.822, 2.554, 8.964], [5.541, 3.648, 11.354], [4.754, 0.786, 12.524], [7.122, 0.737, 6.844], [2.515, 6.272, 5.742], [0.587, 4.054, 7.365], [3.149, 0.581, 12.688], [1.2, 2.695, 14.745], [3.427, 6.375, 9.438], [2.121, 0.061, 5.441], [1.067, 1.28, 5.776], [9.632, 6.642, 11.369], [4.037, 5.784, 5.265], [10.129, 0.573, 5.442], [0.928, 3.302, 12.224], [3.575, 5.255, 8.194], [0.416, 9.106, 6.866], [7.489, 6.732, 15.654], [7.108, 8.424, 6.446], [0.322, 5.559, 11.04], [5.492, 5.781, 6.079], [1.964, 9.177, 6.316], [7.007, 8.814, 10.371], [5.267, 10.371, 11.324], [1.657, 3.068, 8.082], [7.347, 8.009, 8.005], [0.436, 3.924, 10.836], [8.667, 6.786, 10.05], [6.373, 9.893, 6.286], [9.816, 4.452, 14.139], [1.515, 8.097, 9.462], [0.419, 8.963, 10.27], [0.985, 2.749, 5.067], [1.237, 5.369, 5.194], [7.665, 1.796, 10.123], [6.233, 7.219, 5.813], [6.572, 4.59, 5.753], [0.334, 4.105, 5.764], [8.786, 6.623, 12.737], [5.581, 0.372, 13.859], [2.137, 8.45, 21.741], [0.374, 3.517, 23.556], [3.886, 7.336, 22.028], [5.631, 5.93, 21.542], [0.402, 7.255, 19.886], [7.414, 1.795, 19.87], [7.39, 0.71, 23.493], [5.89, 0.328, 19.47], [3.882, 3.521, 23.554], [0.38, 0.708, 23.499], [3.879, 2.086, 22.03], [5.764, 1.355, 17.793], [0.386, 7.334, 22.034], [9.258, 6.019, 19.441], [7.378, 3.519, 23.552], [8.67, 4.257, 18.73], [8.401, 3.893, 16.247], [9.231, 7.051, 17.672], [2.601, 8.44, 12.302], [9.128, 4.669, 23.129], [0.315, 10.027, 19.234], [5.37, 5.702, 19.431], [2.124, 0.673, 21.544], [9.162, 0.605, 19.433], [5.88, 3.857, 18.825], [7.353, 2.907, 17.794], [2.128, 4.668, 23.129], [1.996, 0.865, 19.322], [5.63, 3.201, 21.734], [9.374, 5.716, 15.849], [3.878, 5.96, 23.496], [0.376, 2.083, 22.027], [3.892, 8.769, 23.556], [5.518, 5.346, 15.817], [5.94, 3.397, 16.324], [5.631, 4.67, 23.123], [7.385, 8.769, 23.554], [5.636, 8.453, 21.733], [4.342, 10.183, 16.784], [0.538, 4.762, 19.471], [9.129, 5.929, 21.548], [2.172, 6.032, 19.411], [5.627, 6.421, 17.579], [9.139, 9.922, 23.125], [9.139, 8.451, 21.741], [0.486, 4.794, 16.733], [0.298, 2.008, 19.92], [1.202, 10.238, 10.898], [0.39, 8.766, 23.562], [7.311, 6.812, 19.755], [4.159, 3.012, 17.692], [0.107, 3.367, 18.133], [7.381, 2.085, 22.023], [5.638, 9.918, 23.124], [2.491, 10.105, 17.862], [3.542, 4.592, 19.088], [5.633, 0.676, 21.542], [7.377, 5.962, 23.501], [7.386, 7.336, 22.028], [3.882, 0.71, 23.498], [2.127, 3.197, 21.744], [9.134, 0.676, 21.538], [2.122, 5.925, 21.546], [3.105, 9.572, 15.382], [3.708, 4.542, 16.44], [3.893, 7.032, 19.973], [2.123, 7.006, 17.674], [0.38, 5.958, 23.506], [2.137, 9.919, 23.13], [7.706, 9.793, 19.0], [9.128, 3.204, 21.736], [7.734, 3.065, 14.306], [5.17, 9.282, 18.462], [3.933, 1.519, 19.725], [1.928, 2.403, 17.96], [9.206, 1.812, 17.817], [4.339, 6.47, 14.586], [3.7, 1.511, 16.294], [7.061, 8.071, 17.621], [1.702, 0.696, 15.415], [3.462, 6.454, 12.532], [0.624, 8.542, 17.686], [0.038, 9.796, 15.973], [5.051, 2.332, 12.191], [6.563, 4.885, 14.12], [9.428, 3.508, 10.526], [6.84, 7.036, 13.493], [0.216, 7.092, 15.246], [2.253, 5.991, 15.755], [5.332, 7.74, 12.031], [9.95, 8.769, 14.116], [0.912, 10.176, 13.473]]}, "notes_on_the_results": {"known_limit": "Where our DFT code holds a lanthanide's 4f shell in the core, it uses pslibrary's PAW files with an added f projector. That projector was set by agreement with VASP, so a repeat in VASP isn't wholly independent. "}, "run_times": ["melt and quench of 2 cells with the learned potential PET-MAD, 64 runs (165 atoms): 2,097 to 5,542 s each on 4 vCPUs (AMD EPYC, Intel Xeon).", "r²SCAN relaxation in our DFT code, 128 runs (165 atoms): 341 to 6,477 s each on 16 vCPUs (AMD EPYC, Intel Xeon).", "HSE06 single point in our DFT code, 4 runs (165 atoms): 601 to 777 s each on 16 vCPUs (AMD EPYC)."]}